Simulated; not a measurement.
{"formula": "Sr2PtAl", "space_group": "R3m", "property": "Bader charges", "method": {"name": "r²SCAN+rVV10, with Bader's analysis of the density", "program": "our DFT code", "known_error": "In our tests on over 100 crystals, our DFT code's and VASP's mean charges of an element differed by 0.01 e in the median, and by about 0.3 e at most, in perchlorates, where our DFT code's match a calculation with all the electrons."}, "notes": ["Sites are numbered by element in the order of the structure's list, and are given only where an element's atoms differ by 0.05 e or more.", "A Bader charge is not an oxidation state: in a salt it's usually smaller, and in an alloy it also counts how the atoms share the space.", "Our own script averages the atoms' charges, and gives any maximum of the density on a bond between two like atoms of a non-metal or metalloid to those atoms.", "Electrons between the atoms, as in an electride, count as an atom's unless the density has a maximum there.", "The values leave out spin–orbit coupling."], "structure": {"cell": {"a": 4.325, "c": 24.858}, "sites": [["Sr", "3a", 0, 0, 0], ["Sr", "3a", 0, 0, 0.1745], ["Pt", "3a", 0, 0, 0.4205], ["Al", "3a", 0, 0, 0.754]], "relaxed_in": "r²SCAN+rVV10", "starting_structure": "a calculated one from the Alexandria database"}, "values": {"mean_charges_e": {"Sr": 0.94, "Pt": -3.04, "Al": 1.16}, "charges_of_unlike_sites_e": {"Sr1": 0.9, "Sr2": 0.98}, "mean_basin_volumes_Å3": {"Sr": 36.8, "Pt": 44.5, "Al": 16.1}}, "ground_state": {"method": "r²SCAN+rVV10", "program": "our DFT code", "energy_above_hull_meV_per_atom": 28, "magnetic_order": "none"}, "run_times": {"this_property": ["Our DFT code, r²SCAN+rVV10 single point with Bader charges (4 atoms, 1,728 k-points): 31 s on 4 vCPUs (AMD EPYC)."]}}